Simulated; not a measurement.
{"formula": "Mg3CrRh4", "space_group": "P4/mmm", "property": "altermagnetism and spin splitting", "method": {"name": "r²SCAN", "program": "dft", "known_error": "Its classing of a given order agreed with a second analysis for all 137 antiferromagnets in our tests, so it is as sure as the calculated order and structure."}, "notes": ["In the calculated order, spins are opposed in half of the Cr–Cr pairs at 3.06 Å and in all at 4.32 Å. The real crystal's pattern can be another.", "The remaining notes are on the crystal's structure and ground state.", "r²SCAN puts the magnetic metals Cr, Fe and Co too low in energy beside many of their compounds, so one that has been made can seem unstable, most of all where that element is among its competing phases.", "r²SCAN can give a metal moments that are too large, or that the real one lacks, and can choose the wrong order."], "structure": {"cell": {"a": 3.058, "c": 12.35}, "sites": [["Mg", "1a", 0, 0, 0], ["Mg", "2g", 0, 0, 0.2498], ["Cr", "1b", 0, 0, 0.5], ["Rh", "2h", 0.5, 0.5, 0.1264], ["Rh", "2h", 0.5, 0.5, 0.3836]], "relaxed_in": "r²SCAN", "starting_structure": "a calculated one from the Alexandria database"}, "values": {"is_altermagnet": false, "largest_spin_moment_within_a_sphere_μB": 2.67}, "ground_state": {"method": "r²SCAN", "program": "dft", "energy_above_hull_meV_per_atom": 19, "magnetic_order": "antiferromagnetic"}, "notes_on_the_results": {"notes": ["It isn't an altermagnet, since a translation takes one spin's atoms to the other's, which makes the two spins' bands the same at every k-point. None of the orders that were searched is one.", "The remaining notes are on the crystal's structure and ground state.", "The crystal lies 19 meV per atom above another structure of this formula, one from our own calculations in space group P4/mmm too but with its atoms arranged differently."]}}